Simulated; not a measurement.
{"formula": "Sc3Mg7", "space_group": "C2/m", "property": "Bader charges", "method": {"name": "r²SCAN, with Bader's analysis of the density", "program": "our DFT code", "known_error": "In our tests on over 100 crystals, our DFT code's and VASP's mean charges of an element differed by 0.01 e in the median, and by about 0.3 e at most, in perchlorates, where our DFT code's match a calculation with all the electrons."}, "notes": ["Sites are numbered by element in the order of the structure's list, and are given only where an element's atoms differ by 0.05 e or more.", "A Bader charge is not an oxidation state: in a salt it's usually smaller, and in an alloy it also counts how the atoms share the space.", "Our own script averages the atoms' charges, and gives any maximum of the density on a bond between two like atoms of a non-metal or metalloid to those atoms.", "Electrons between the atoms, as in an electride, count as an atom's unless the density has a maximum there."], "values": {"mean_charges_e": {"Sc": 0.83, "Mg": -0.36}, "charges_of_unlike_sites_e": {"Sc1": 0.75, "Sc2": 0.87, "Mg1": -0.74, "Mg2": -1.02, "Mg3": 0.69, "Mg4": -0.54}, "mean_basin_volumes_Å3": {"Sc": 19.0, "Mg": 24.5}}, "structure": {"cell": {"a": 15.55, "b": 4.968, "c": 6.215, "beta": 107.86}, "sites": [["Sc", "2a", 0, 0, 0], ["Sc", "4i", 0.2033, 0, 0.7976], ["Mg", "2c", 0, 0, 0.5], ["Mg", "4i", 0.1995, 0, 0.2949], ["Mg", "4i", 0.3958, 0, 0.6111], ["Mg", "4i", 0.4024, 0, 0.1157]], "relaxed_in": "r²SCAN", "starting_structure": "a calculated one from the Alexandria database"}, "ground_state": {"method": "r²SCAN", "program": "our DFT code", "energy_above_hull_meV_per_atom": 8, "magnetic_order": "none"}, "run_times": {"this_property": ["Our DFT code, r²SCAN single point with Bader charges (10 atoms, 392 k-points): 12 s on 16 vCPUs (AMD EPYC)."]}}